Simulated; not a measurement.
{"formula": "YPd2Zn4", "space_group": "P4_2/mnm", "property": "optical response and colour of a metal", "method": {"name": "r²SCAN", "program": "dft", "known_error": "In our tests on 21 metals, its reflectance near 633 nm missed the measured one by 4 percentage points in the median, but by 19 to 28 in copper, TiN and AuAl₂, and in an earlier test by 38 in VN."}, "notes": ["The spectrum is that of independent particles, without local fields or spin–orbit coupling. The free electrons' damping isn't calculated, but taken as 0.1 eV. The transitions between bands are smeared by 0.1 eV, and their lifetimes, which would smooth peaks and dips, are left out.", "A reflectance is a flat surface's at normal incidence, and the colour is that of its mirror reflection in daylight. They and ε are means over polarisations. The film is free-standing and has that mean ε, and the sunlight is AM1.5G. The sphere is far smaller than the wavelength, and a value for a range is a mean over photon energy.", "The lowest plasmon is taken as the first energy at which ε₁ rises through zero with an ε₂ under 2, or under 5 if that zero is sharp. The strongest peak of energy loss can lie far higher. Over 8 eV ε₁ often grazes zero, so the plasmon can be many eV wide, and another zero could have counted. Its energy hasn't been tested against measurement."], "values": {"unscreened_plasma_energy_of_free_electrons_eV": 5.25, "least_unscreened_plasma_energy_over_polarisations_eV": 4.69, "polarisation_of_plasmon_and_onset": "along c", "lowest_plasmon_eV": 12.05, "interband_onset_eV": null, "reflectance_percent": {"450 nm": 52, "550 nm": 57, "633 nm": 63, "650 nm": 63}, "permittivity_at_633_nm": {"ε1": -8.6, "ε2": 16}, "interband_ε2": {"0.5 eV": 88, "0.75 eV": 47, "1 eV": 34, "1.25 eV": 25, "1.5 eV": 21, "2 eV": 15, "3 eV": 12, "5 eV": 5.5}, "plasmonic_quality_−ε1/ε2_at_633_nm": 0.54, "colour_CIELAB": {"L*": 81, "a*": 2, "b*": 6, "C*": 6}, "sunlight_absorbed_by_an_opaque_piece_percent": 34, "daylight_through_a_10_nm_film_percent": 30, "width_of_hyperbolic_range_eV": 0.0, "absorption_of_a_small_sphere_in_water_um2_per_um3": {"400 to 700 nm": 20, "700 to 1350 nm": 4.7}, "mean_interband_ε2_from_800_to_2500_nm": 38}, "structure": {"cell": {"a": 7.373, "c": 4.273}, "sites": [["Y", "2a", 0, 0, 0], ["Pd", "4f", 0.2814, 0.2814, 0], ["Zn", "8i", 0.1444, 0.5995, 0]], "relaxed_in": "r²SCAN", "starting_structure": "a calculated one from the Alexandria database"}, "ground_state": {"method": "r²SCAN", "program": "dft", "energy_above_hull_meV_per_atom": 30, "magnetic_order": "none"}, "notes_on_the_results": {"notes": ["The free electrons' plasma energy is 5.25 eV (4.7 across c and 6.2 along c). The plasmon is given for light polarised along c, where the crystal conducts best. That polarisation's ε₁ first rises through zero at 6.45 eV, but with an ε₂ of 3.4 that is too damped to count as a plasmon. With such a loss a zero counts only if its width is under a fifth of its energy, and this one's width is 1.63 eV. The lowest zero that is sharp, or has little loss, is the plasmon at 12.05 eV.", "For light polarised along c, the ε₂ of the transitions between bands is already over 1 at 0.3 eV, the lowest energy that is looked at, so no onset is given. A clear window, in which it stays under 1 just above the plasmon, is looked for only where the plasmon lies under 5 eV.", "At 633 nm, depending on the polarisation, it reflects 60% across c and 69% along c, a contrast of 9 points.", "The absorption of a small sphere of it in water has no strong, clear peak between 0.5 and 5 eV, but rises to 95 μm² per μm³ by 5 eV. The sphere's plasmon needs ε₁ near −3.5 and a small ε₂.", "From 6.45 eV to 6.54 eV, ε₁ is negative for one polarisation and positive for another. But to count as hyperbolic it has to be larger in size than ε₂ in both, and no such range is 0.05 eV wide. Within that stretch it comes nearest at 6.48 eV, where ε is −2.3 + 3.3i across c and 0.12 + 3.7i along c."]}, "run_times": {"this_property": ["r²SCAN single point with independent-particle optics (14 atoms, 250 k-points, 197 bands, k·p interpolation between the k-points): 2.8 min on 4 vCPUs (AMD EPYC)."]}}